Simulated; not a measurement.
{"title": "I₂ breaking the Si–Si chain bond of (*Si)(*SiH)₂SiI, on Si(110), with one H on each top Si atom", "sort": "cleavage of a chain bond", "process": "chemical etching, by neutral molecules or atoms in a vacuum, with no ions, light or solvent", "equation": "(*Si)(*SiH)₂SiI + I₂(g) → (*Si)(*SiH)SiI₂ + *SiHI", "notation": "A star marks an atom that is bound to the rest of the solid, a dot a dangling bond, and (g) one molecule or atom in the gas.", "surface": "Si(110), with one H on each top Si atom. On the reacting Si atom, I took the place of H.", "molecules": ["I₂, iodine"], "series": [{"series": "A molecule breaks one of a surface atom's bonds (the proton's relay: none; the surface: Si(110), with one H on each top Si atom; the site: 1; the bond: to *SiH (a chain bond); the atom's end groups: I; the atom's bonds to the solid: 3)", "what_changes": "the etchant", "here": "I₂"}, {"series": "A molecule breaks one of a surface atom's bonds (the etchant: I₂; the proton's relay: none; the surface: Si(110), with one H on each top Si atom; the site: 1; the atom's end groups: I; the atom's bonds to the solid: 3; the kind of bond: one to the solid)", "what_changes": "the bond", "here": "to *SiH (a chain bond)"}, {"series": "A molecule breaks one of a surface atom's bonds (the etchant: I₂; the proton's relay: none; the atom's end groups: I; the atom's bonds to the solid: 3; the kind of bond: one to the solid)", "what_changes": "the surface and its site, and where an atom has unlike bonds the one that breaks", "here": "Si(110), with one H on each top Si atom; site 1; (*Si)(*SiH)₂SiI; bond to *SiH (a chain bond)"}, {"series": "A molecule breaks one of a surface atom's bonds (the etchant: I₂; the proton's relay: none; the surface: Si(110), with one H on each top Si atom; the site: 1; the atom's end groups at first: I; the kind of bond: one to the solid; the earlier steps' gas: HI)", "what_changes": "the number of earlier steps on that atom, and where an atom has unlike bonds the one that breaks", "here": "0, (*Si)(*SiH)₂SiI, bond to *SiH (a chain bond)"}, {"series": "A molecule breaks one of a surface atom's bonds (the etchant: X₂; the proton's relay: none; the surface: Si(110), with one H on each top Si atom; the site: 1; the bond: to *SiH (a chain bond); the atom's end groups: X; the atom's bonds to the solid: 3)", "what_changes": "the halogen X", "here": "I"}], "method": {"slab": "The slab was cut from the bulk crystal, with 5 atomic layers and an H-capped back. The lowest layer and its H are held. For this record DFT relaxed all but the 24 held atoms of the slab's 84 (Si₆₀H₂₃I), in a periodic cell of 11.53 by 10.87 Å at 90° (1.25 nm²) that is 27.5 Å high. The cell's sides and the held atoms' places were set beforehand, with our DFT code, another plane-wave PAW code.", "dft": "Plane-wave PAW DFT in VASP 6.6.1, with a cutoff of 500 eV, a 2×2 mesh of k-points shifted from Γ by 0.5 and 0.5 of a step, Gaussian smearing of 0.01 eV and a dipole correction. Each gas is one molecule in a box, at the same cutoff. The PAW datasets are VASP's H_GW, I and Si, whose projectors are applied in real space on slabs. Structures were converged on r²SCAN+rVV10's own forces, to 0.03 eV/Å unless a doubt says otherwise, by our optimiser, in which a learned potential only chooses the next point. Each energy is then a single point from a fresh start, with its total moment held at a whole number. Where a closed shell on a slab had orbitals that polarise easily, or a narrow gap, a start with opposed moments was tried too, and a triplet if that won, if the gap was narrow or, in r²SCAN+rVV10, if one atom had filled and empty levels close together. A molecule with a small gap was tried at other total moments. Other methods began from r²SCAN+rVV10's moments, and on a slab kept an open shell's total. The lowest state is given, and that search can miss a lower one. The values in HSE06-D3(BJ), rev-vdW-DF2 and RPBE are such single points on r²SCAN+rVV10's structures, and not those methods' own minima or saddles. RPBE has no dispersion term, so can put a state that dispersion binds, as it does a large adsorbed molecule, far too high. The values on a finer k-mesh are single points on the same structures. Short launches in RPBE start each run, seed its spins, and print the charges of r²SCAN+rVV10's orbitals, which they then hold still. Their energies and forces, of which VASP can warn, aren't used. HSE06's exact exchange is on VASP's coarser grid (PRECFOCK = Fast), which by an estimate puts about 1% of such cases off by 0.02 to 0.05 eV, or over 10% of a small value.", "search": "Paths were searched with the potential PET-MAD (PET-MAD-S 1.6, learned from r²SCAN without spin), with D3(BJ) added. From 2 choices of reacting atoms it relaxed 80 poses with the bonds half made, tried to climb from 2 of them to saddles, and drove the bonds from 26 other starts, and found 0 paths. One of the lowest paths was then tried in DFT. Each saddle has a negative curvature in DFT, and was followed down on both sides. A lower path, or another reaction altogether, may exist. Any barrier between the gas and the path's start wasn't searched for in DFT. Beside those counts, a second search from 22 new starts, with another learned potential, offered DFT one further path. The path that is given came from it. Paths that begin after some other reaction were refused. That was so for 24 of the first search's tries, so another reaction may come first. The lowest product was also sought by a second search, from new starts.", "clusters": "A value “on a cluster” is the slab's in HSE06-D3(BJ), plus the named method's less HSE06-D3(BJ)'s on H13I3Si6, which is cut from each structure around the reacting atoms, with H on its 10 cut bonds. A gas is its own cluster. Those runs are PySCF's, all-electron and scalar-relativistic (X2C), with density fitting and no counterpoise correction. The functionals are in x2c-TZVPPall with added diffuse functions, and the VV10 and rVV10 terms are evaluated on densities that were converged without them. Whatever the cluster leaves out, such as most of a molecule's binding by dispersion, stays the hybrid's. As a test of the cut, the change from r²SCAN+rVV10 to HSE06-D3(BJ) in the barrier differs by 0.20 eV between cluster and slab, or 8% of that value. In six steps of deposition, ωB97M-V's values on a cluster lay a mean 0.07 eV (6%) from its values on the whole slab in our DFT code, mostly binding more, and 0.19 eV (25%) for one adsorption.", "zero_point_terms": "They are harmonic, from the vibrations of 12 atoms at and around the reacting bonds, with all the others held. DFT's are from central differences of 0.03 Å, which soften the turning of an X–H, so that a free H₂'s or HF's reads up to about 200i cm⁻¹. "}, "known_errors": ["Where 17 saddles from the same search were set against experiments, mostly for small molecules on silicon and metals, r²SCAN+rVV10's energy from the gas was off by 0.38 eV on average (70% of their mean size), and too low in 16. Against seven measured activation energies of eliminations from silanes, halodisilanes and germanes in the gas, r²SCAN+rVV10 with zero-point terms was off by 0.18 eV on average (8%), and missed our mark on the changes between like reactions (0.28 eV off, or about 100% of their mean size). On those molecules ωB97M-V (7%) and CCSD(T) (5%) met our marks. The highest step of one atom's removal didn't predict the measured activation energies of eight whole etches of Si and SiO₂, and missed our mark. Three of those, all by halogens or their atoms, had a stage for which no path to a stable product was found, and the other five were off by 0.8 eV on average (about 80%). These checks, and any counts of repeated searches, are from calculations in our DFT code, another code. The quickest 26 of 28 steps that were searched afresh in both codes had the same sort of outcome, though in one a search found only a part of the path. Their r²SCAN+rVV10 barriers and other energies differed by a mean 0.018 eV (under 2%), and by at most 0.05 eV but for two reaction energies (0.13 and 0.28 eV), whose searches probably found different products. The other 2 weren't compared.", "In a random 44 steps with a whole barrier, a harder search from another seed moved that by a mean 0.04 eV (3%), and lowered no highest saddle by over 0.05 eV, but in two it found only a barrier 0.3 or 0.5 eV (5 or 48%) higher. Of eight with a partial or stray path, it lowered one by 1.05 eV (75% of those barriers' mean). Of 11 with no barrier, it gave a saddle in one. ", "Energies are electronic ones, extrapolated to no smearing, with no zero-point, thermal or entropy terms and no spin–orbit coupling. They hold for this slab and coverage, and the slab's size wasn't varied for this case."], "doubts": ["In this step both of the molecule's halves form new bonds. A step in which one atom is taken and the rest escapes as a radical wasn't searched, and may be easier."], "reacting_bonds": {"mechanism_searched": "The reacting Si atom gains I, and the Si atom from which it parts gains I.", "site_and_mechanism": "directly", "bonds_to_form": ["Si49–I85", "Si58–I86"], "bonds_to_break": ["I85–I86", "Si49–Si58"]}, "outcome": "Two saddles were found on the path.", "values": [{"quantity": "barrier", "definition": "The energy of saddle 2 less that of the adsorbed complex. It's the path's largest rise from a minimum to a later saddle. The path itself starts 0.14 eV above the latter, and no barrier between those two was calculated.", "eV": {"r²SCAN+rVV10": 2.5, "HSE06-D3(BJ)": 2.26, "rev-vdW-DF2": 2.39, "RPBE": 2.94, "ωB97M-V on a cluster": 2.29, "r²SCAN+rVV10 on a finer k-mesh": 2.49}, "agreement": "The slab's 3 methods with dispersion span 0.24 eV, or 10% of r²SCAN+rVV10's value.", "zero_point_term_to_add_eV": {"r²SCAN+rVV10": 0.02}}, {"quantity": "saddle's energy from the gas", "definition": "The energy of saddle 2 less that of the reactants apart. It's negative where the saddle lies below the gas's level.", "eV": {"r²SCAN+rVV10": 2.07, "HSE06-D3(BJ)": 1.71, "rev-vdW-DF2": 1.89, "RPBE": 2.92, "ωB97M-V on a cluster": 1.88, "r²SCAN+rVV10 on a finer k-mesh": 2.06}, "agreement": "The slab's 3 methods with dispersion agree on the sign, and span 0.36 eV, or 17% of r²SCAN+rVV10's value. RPBE, without dispersion, has the same sign as r²SCAN+rVV10.", "zero_point_term_to_add_eV": {"r²SCAN+rVV10": 0.02}}, {"quantity": "reverse barrier", "definition": "The energy of saddle 2 less that of the path's end. It's the largest such rise on the way back from the path's end.", "eV": {"r²SCAN+rVV10": 0.58, "HSE06-D3(BJ)": 0.62, "rev-vdW-DF2": 0.55, "RPBE": 0.41, "ωB97M-V on a cluster": 0.74, "r²SCAN+rVV10 on a finer k-mesh": 0.59}, "agreement": "The slab's 3 methods with dispersion span 0.07 eV, or 12% of r²SCAN+rVV10's value.", "zero_point_term_to_add_eV": {"r²SCAN+rVV10": -0.01}}, {"quantity": "adsorption energy", "definition": "The energy of the adsorbed complex less that of the reactants apart. It's negative where the gas binds, before it reacts. Only places near the reacting sites were searched.", "eV": {"r²SCAN+rVV10": -0.43, "HSE06-D3(BJ)": -0.55, "rev-vdW-DF2": -0.5, "RPBE": -0.02, "ωB97M-V on a cluster": -0.41, "r²SCAN+rVV10 on a finer k-mesh": -0.43}, "agreement": "The slab's 3 methods with dispersion agree on the sign, and span 0.12 eV, or 28% of r²SCAN+rVV10's value.", "zero_point_term_to_add_eV": {"r²SCAN+rVV10": 0.01}}, {"quantity": "reaction energy", "definition": "The energy of the path's end less that of the reactants apart. It's negative where the step releases energy. The product is the minimum in which this path ends, and may not be the lowest.", "eV": {"r²SCAN+rVV10": 1.49, "HSE06-D3(BJ)": 1.09, "rev-vdW-DF2": 1.34, "RPBE": 2.51, "ωB97M-V on a cluster": 1.13, "r²SCAN+rVV10 on a finer k-mesh": 1.47}, "agreement": "The slab's 3 methods with dispersion agree on the sign, and span 0.40 eV, or 27% of r²SCAN+rVV10's value. RPBE, without dispersion, has the same sign as r²SCAN+rVV10.", "zero_point_term_to_add_eV": {"r²SCAN+rVV10": 0.03}}, {"quantity": "reaction energy to the lowest product found", "definition": "The same equation's energy, to the lowest product of a separate search over sites and conformers, which a learned potential proposed and DFT relaxed. No path to that product was calculated. This case's series take this value. Its route or site: directly. In it Si49 is bonded to Si56, I84, Si46 and I85; Si58 is bonded to H81, Si40, Si51 and I86; I85 is bonded to Si49; I86 is bonded to Si58.", "eV": {"r²SCAN+rVV10": 0.84, "HSE06-D3(BJ)": 0.48, "rev-vdW-DF2": 0.71, "RPBE": 1.87, "r²SCAN+rVV10 on a finer k-mesh": 0.83}, "agreement": "The slab's 3 methods with dispersion agree on the sign, and span 0.36 eV, or 43% of r²SCAN+rVV10's value. RPBE, without dispersion, has the same sign as r²SCAN+rVV10."}], "rate_constants": {"about": "log₁₀ of rates in s⁻¹ over one saddle at one site, by harmonic transition-state theory. Each takes its method's energies, and r²SCAN+rVV10's quantum vibrations of the atoms that the zero-point terms cover, with those under 50 cm⁻¹ raised to that. The spread is that of the methods with dispersion. It isn't the whole error, since tunnelling, other paths, anharmonic motion and the other atoms' entropy are left out. None is given where a barrier is too low for the theory, or from a molecule that the method binds by under 3kT. They haven't been checked against measurements, and aren't rates of growth or etching.", "tables": [{"of": "From the gas over saddle 2. It's for a free site and an ideal gas at 1 Torr, and holds while adsorbed molecules mostly desorb again. None is given where they would mostly fill the site.", "rates": [{"celsius": 25, "log10_per_second": {"r²SCAN+rVV10": -34.9, "HSE06-D3(BJ)": -28.9, "rev-vdW-DF2": -31.8, "RPBE": -49.3, "ωB97M-V on a cluster": -31.7}, "spread_in_decades": 6.0}, {"celsius": 250, "log10_per_second": {"r²SCAN+rVV10": -19.4, "HSE06-D3(BJ)": -16.0, "rev-vdW-DF2": -17.7, "RPBE": -27.6, "ωB97M-V on a cluster": -17.6}, "spread_in_decades": 3.4}, {"celsius": 600, "log10_per_second": {"r²SCAN+rVV10": -11.1, "HSE06-D3(BJ)": -9.0, "rev-vdW-DF2": -10.0, "RPBE": -16.0, "ωB97M-V on a cluster": -10.0}, "spread_in_decades": 2.1}]}, {"of": "From the adsorbed complex over saddle 2. The molecule can desorb instead, so this doesn't rank gases by how readily they react.", "rates": [{"celsius": 25, "log10_per_second": {"r²SCAN+rVV10": -30.7, "HSE06-D3(BJ)": -26.7, "rev-vdW-DF2": -28.8, "RPBE": null, "ωB97M-V on a cluster": -27.1}, "spread_in_decades": 4.0}, {"celsius": 250, "log10_per_second": {"r²SCAN+rVV10": -12.5, "HSE06-D3(BJ)": -10.2, "rev-vdW-DF2": -11.4, "RPBE": null, "ωB97M-V on a cluster": -10.4}, "spread_in_decades": 2.3}, {"celsius": 600, "log10_per_second": {"r²SCAN+rVV10": -2.8, "HSE06-D3(BJ)": -1.4, "rev-vdW-DF2": -2.1, "RPBE": null, "ωB97M-V on a cluster": -1.6}, "spread_in_decades": 1.4}]}, {"of": "Backwards from the path's end over saddle 2.", "rates": [{"celsius": 25, "log10_per_second": {"r²SCAN+rVV10": 2.3, "HSE06-D3(BJ)": 1.7, "rev-vdW-DF2": 2.8, "RPBE": 5.2, "ωB97M-V on a cluster": -0.4}, "spread_in_decades": 3.2}, {"celsius": 250, "log10_per_second": {"r²SCAN+rVV10": 6.5, "HSE06-D3(BJ)": 6.1, "rev-vdW-DF2": 6.8, "RPBE": 8.2, "ωB97M-V on a cluster": 4.9}, "spread_in_decades": 1.9}, {"celsius": 600, "log10_per_second": {"r²SCAN+rVV10": 8.7, "HSE06-D3(BJ)": 8.5, "rev-vdW-DF2": 8.9, "RPBE": 9.7, "ωB97M-V on a cluster": 7.8}, "spread_in_decades": 1.1}]}]}, "states": {"about": "All of these are r²SCAN+rVV10's, unless a key names another method. An atom's number is its place in the cell, and a bonded neighbour is any atom within about 1.3 times the sum of the covalent radii, which at a saddle can be a mere contact. Energies count from the surface before the step, with any arriving gas far away. An imaginary wavenumber is from DFT's curvature along a direction that the optimiser's model gave, so its size is roughly a lower limit. Stiff vibrations are the harmonic ones above 1300 cm⁻¹, of the atoms around the reacting bonds alone. A slab's gap and edges are those of the whole thin slab at its k-points, surface states and underside included, so they aren't the material's own. Those points omit Γ, so they can overstate even the slab's gap, and serve only to compare states. Where a molecule has no bound empty level, its LUMO is a state of its box. The dipole is the whole cell's, and is positive where its positive end is on top. Bader's charges are left out where their basins were doubtful, and on a slab with covalent bonds between like atoms, where their signs can mislead. Hirshfeld's are on another scale, and are usually several times smaller. ", "in_order": [{"state": "the surface before the step", "is": "a minimum", "lengths_Å": {"Si49–Si58": 2.34}, "stiff_vibrations_per_cm": [2153, 2155, 2157], "bonded_neighbours_Å": {"Si49": "Si56 2.34, Si58 2.34, Si46 2.36, I84 2.49", "Si58": "H81 1.49, Si49 2.34, Si40 2.34, Si51 2.34"}, "hirshfeld_charges_e": {"Si49": 0.06, "Si58": 0.06}, "gap_eV": {"r²SCAN+rVV10": 2.07, "HSE06-D3(BJ)": 2.5}, "band_edges_from_the_vacuum_eV": {"r²SCAN+rVV10": {"highest_filled": -5.46, "lowest_empty": -3.39}, "HSE06-D3(BJ)": {"highest_filled": -5.71, "lowest_empty": -3.2}}, "dipole_e_Å": -0.11}, {"state": "the arriving gas", "is": "a molecule of I₂", "lengths_Å": {"I85–I86": 2.67}, "bonded_neighbours_Å": {"I85": "I86 2.67", "I86": "I85 2.67"}, "hirshfeld_charges_e": {"I85": 0.0, "I86": 0.0}, "homo_lumo_gap_eV": {"r²SCAN+rVV10": 2.16, "HSE06-D3(BJ)": 2.98}}, {"state": "the adsorbed complex", "is": "a minimum off the path, the lowest that was found with the gas whole, which may lie at another site", "energy_eV": -0.43, "lengths_Å": {"I85–I86": 2.72, "I85–I84": 3.4, "I85–H79": 3.21}, "stiff_vibrations_per_cm": [2153, 2172, 2173], "bonded_neighbours_Å": {"H79": "Si56 1.49", "I84": "Si49 2.52", "I85": "I86 2.72", "I86": "I85 2.72"}, "hirshfeld_charges_e": {"H79": -0.07, "I84": 0.04, "I85": 0.01, "I86": -0.05}, "gap_eV": {"r²SCAN+rVV10": 1.7, "HSE06-D3(BJ)": 2.21}, "dipole_e_Å": -0.37}, {"state": "the path's start", "is": "a minimum", "energy_eV": -0.29, "lengths_Å": {"Si49–I85": 4.98, "Si58–I86": 6.54, "I85–I86": 2.7, "Si49–Si58": 2.33}}, {"state": "saddle 1", "is": "a saddle", "energy_eV": 1.1, "lengths_Å": {"Si49–I85": 2.91, "Si58–I86": 4.76, "I85–I86": 2.97, "Si49–Si58": 2.98}, "angles_deg": {"I86–I85–Si49": 172, "Si58–Si49–I85": 51, "I85–I86–Si58": 28, "Si49–Si58–I86": 96}, "stiff_vibrations_per_cm": [2122, 2162, 2173], "bonded_neighbours_Å": {"Si49": "Si56 2.34, Si46 2.43, I84 2.49, I85 2.91", "Si58": "H81 1.50, Si51 2.32, Si40 2.34, I85 2.53", "I85": "Si58 2.53, Si49 2.91, I86 2.97", "I86": "I85 2.97"}, "hirshfeld_charges_e": {"Si49": 0.06, "Si58": 0.07, "I85": 0.19, "I86": -0.2}, "gap_eV": {"r²SCAN+rVV10": 1.31, "HSE06-D3(BJ)": 1.65}, "dipole_e_Å": -0.57}, {"state": "intermediate 1", "is": "a minimum", "energy_eV": 1.07, "lengths_Å": {"Si49–I85": 2.75, "Si58–I86": 4.26, "I85–I86": 3.06, "Si49–Si58": 3.35}, "other_bonds_since_the_reactants": "Si58–I85 formed"}, {"state": "saddle 2", "is": "a saddle", "energy_eV": 2.07, "lengths_Å": {"Si49–I85": 2.46, "Si58–I86": 2.62, "I85–I86": 3.35, "Si49–Si58": 4.22}, "angles_deg": {"I86–I85–Si49": 144, "Si58–Si49–I85": 40, "I85–I86–Si58": 55, "Si49–Si58–I86": 106}, "stiff_vibrations_per_cm": [2037, 2168, 2175], "bonded_neighbours_Å": {"Si49": "Si56 2.30, Si46 2.44, I85 2.46, I84 2.56", "Si58": "H81 1.50, Si51 2.32, Si40 2.46, I86 2.62, I85 2.84", "I85": "Si49 2.46, Si58 2.84", "I86": "Si58 2.62"}, "hirshfeld_charges_e": {"Si49": 0.11, "Si58": 0.09, "I85": 0.09, "I86": -0.06}, "gap_eV": {"r²SCAN+rVV10": 1.63, "HSE06-D3(BJ)": 2.09}, "dipole_e_Å": -0.26}, {"state": "the path's end", "is": "a minimum", "energy_eV": 1.49, "lengths_Å": {"Si49–I85": 2.47, "Si58–I86": 2.48, "I85–I86": 3.69, "Si49–Si58": 4.06}, "stiff_vibrations_per_cm": [2175, 2179, 2201], "bonded_neighbours_Å": {"Si49": "Si56 2.33, Si46 2.47, I85 2.47, I84 2.58", "Si58": "H81 1.48, Si51 2.34, Si40 2.38, I86 2.48", "I85": "Si49 2.47", "I86": "Si58 2.48"}, "hirshfeld_charges_e": {"Si49": 0.12, "Si58": 0.09, "I85": 0.05, "I86": 0.0}, "gap_eV": {"r²SCAN+rVV10": 1.63, "HSE06-D3(BJ)": 2.1}, "dipole_e_Å": -0.22}]}, "structures": {"about": "Positions in Å of the reacting groups and the atoms that hold them, with the vacuum along +z. The minima and saddles are r²SCAN+rVV10's. The slab is periodic in its plane, so two bonded atoms may be printed a cell apart.", "the path's start": "Si40 7.69 6.82 12.92; Si46 5.76 2.71 13.00; Si49 5.75 4.17 14.85; Si51 9.61 4.09 14.88; Si56 3.81 5.47 14.85; Si58 7.70 5.45 14.81; H81 7.68 6.35 16.03; I84 5.77 3.06 17.07; I85 7.98 6.93 18.35; I86 8.41 7.85 20.85", "saddle 1": "Si40 7.66 6.84 12.91; Si46 5.81 2.78 13.07; Si49 5.71 4.17 15.07; Si51 9.68 3.96 14.86; Si56 3.76 5.44 14.87; Si58 8.22 5.76 14.91; H81 9.18 6.78 15.42; I84 5.47 2.60 16.99; I85 6.76 6.13 16.95; I86 7.46 8.27 18.88", "saddle 2": "Si40 7.73 6.82 13.12; Si46 5.68 2.64 13.11; Si49 5.18 3.69 15.25; Si51 9.88 4.09 14.87; Si56 3.77 5.47 14.88; Si58 8.69 6.04 15.25; H81 9.80 7.01 14.96; I84 4.07 2.70 17.34; I85 6.99 4.35 16.77; I86 8.97 6.88 17.71", "the path's end": "Si40 7.74 6.83 12.99; Si46 5.65 2.65 13.17; Si49 5.22 3.66 15.39; Si51 9.86 4.11 14.89; Si56 3.86 5.50 14.94; Si58 8.51 6.02 15.08; H81 9.63 6.98 15.22; I84 3.90 3.05 17.52; I85 7.30 3.07 16.59; I86 7.37 6.72 17.17"}, "run_times": ["search for the step's paths with the learned potential PET-MAD and D3(BJ) (86 atoms): 5,234 s on 16 vCPUs (AMD EPYC).", "starts for a second search with the learned potential PET-MAD and D3(BJ) (86 atoms): 287 s on 8 vCPUs (AMD EPYC).", "searches for saddles and their ends with a learned potential, and not DFT (86 atoms): 157 s on one shared H100.", "single points on a second search's paths with the learned potential PET-MAD and D3(BJ) (86 atoms): 28 s on 4 vCPUs (AMD EPYC).", "search for the lowest product with the learned potential PET-MAD and D3(BJ) (86 atoms): 229 s on 16 vCPUs (AMD EPYC).", "first guesses at the step's saddles with the learned potential PET-MAD and D3(BJ) (86 atoms): 222 s on 16 vCPUs (AMD EPYC).", "relaxations with a learned potential, and not DFT (86 atoms): 59 s on one shared H100.", "checks of the proposed structures with the learned potential PET-MAD and D3(BJ) (86 atoms): 21 s on 8 vCPUs (AMD EPYC).", "single points of a molecule or a capped cluster in HSE06-D3(BJ), ωB97M-V, r²SCAN+rVV10, in a triple-zeta basis, in PySCF, 2 runs (2 to 20 atoms): 21 to 218 s each on 8 vCPUs (AMD EPYC, Intel Xeon).", "single points of a molecule or a capped cluster in HSE06-D3(BJ), ωB97M-V, r²SCAN+rVV10, in a triple-zeta basis, in PySCF, 4 runs (22 atoms): 245 to 294 s each on 16 vCPUs (AMD EPYC)."]}